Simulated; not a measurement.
{"material": "amorphous C₆₉N₁₃Si₁₁O₇ at 3.003 g/cm³", "nominal_atomic_percent": {"C": 69.0, "N": 13.0, "O": 7.0, "Si": 11.0}, "how_its_cells_were_made": "Learned potentials (NEPs) cooled 6 melts of about 101 atoms (starting temperature 4800 to 5500 K) at 11 to 710 K/ps, at the stated density. Of several coolings of each, the amorphous one of lowest energy was annealed by the learned potential PET-MAD. The amorphous ones were 5 from NEP89. VASP, in r²SCAN+rVV10 without spin, then relaxed each glass's atoms at 0 K. Springs hindered gas molecules from forming while it was hot, and O from bonding to C or H. The density is an input. So fast a quench leaves far more dangling bonds than a real film has, and the composition may really crystallise or unmix.", "caution": "Some of these results are doubtful; see the notes after them.", "remarks": ["Some of these results are doubtful; see the notes after them."], "cell": "Number 1 of 5. One cell's values scatter about the glass's.", "atoms_in_the_cell": {"C": 67, "N": 12, "O": 7, "Si": 11}, "structure": {"method": "A learned potential's quench, last relaxed in r²SCAN+rVV10 by our DFT code.", "cubic_cell_side_angstrom": 9.168, "positions_angstrom": {"C": [[1.66, 0.91, 2.57], [4.4, 5.92, 0.47], [1.06, 0.38, 0.23], [5.06, 3.41, 1.1], [2.81, 9.03, 7.57], [3.51, 4.76, 2.6], [0.19, 1.74, 6.94], [4.33, 8.01, 5.38], [7.26, 8.96, 6.34], [1.83, 7.77, 5.83], [7.79, 0.02, 8.74], [3.75, 8.27, 0.31], [3.85, 3.9, 5.06], [6.42, 0.14, 9.15], [3.96, 0.19, 8.48], [2.85, 2.04, 0.82], [4.18, 4.35, 0.2], [5.92, 0.05, 6.74], [9.1, 8.43, 4.86], [3.66, 6.81, 7.51], [0.54, 7.49, 4.1], [2.92, 3.12, 5.59], [5.56, 5.53, 2.47], [6.13, 0.32, 1.41], [5.03, 0.18, 5.57], [8.84, 0.13, 0.53], [8.17, 9.0, 7.41], [5.18, 3.86, 5.74], [0.42, 0.18, 7.08], [3.79, 1.64, 8.89], [4.36, 6.09, 4.46], [5.78, 0.73, 4.28], [3.97, 8.57, 1.62], [6.41, 6.36, 5.04], [3.37, 4.98, 4.19], [4.91, 6.11, 7.04], [1.52, 0.07, 8.07], [3.88, 2.53, 7.74], [2.21, 1.43, 3.7], [3.65, 6.96, 8.87], [7.13, 0.14, 2.36], [4.36, 1.98, 1.06], [3.95, 7.49, 2.59], [7.73, 8.85, 4.92], [3.1, 7.92, 6.58], [3.57, 1.27, 4.11], [4.22, 3.84, 7.98], [1.98, 0.92, 1.23], [5.46, 0.11, 8.08], [8.12, 2.14, 6.26], [3.49, 2.07, 6.42], [5.97, 2.69, 5.86], [6.93, 9.14, 3.81], [5.08, 6.68, 5.7], [4.92, 4.08, 2.44], [5.82, 6.41, 0.07], [4.65, 0.95, 3.36], [5.73, 5.75, 3.92], [4.03, 7.44, 3.96], [5.1, 4.58, 7.07], [4.75, 0.72, 1.89], [6.47, 2.14, 4.58], [1.23, 2.19, 4.44], [7.97, 2.12, 4.92], [4.19, 6.09, 2.0], [6.85, 2.44, 6.89], [3.94, 1.17, 5.54]], "N": [[0.95, 2.52, 7.57], [8.15, 4.57, 7.76], [1.63, 3.26, 5.11], [8.43, 0.17, 1.86], [1.65, 7.04, 4.75], [6.12, 6.52, 7.97], [7.56, 6.15, 5.59], [1.44, 4.72, 9.06], [6.44, 3.45, 0.56], [0.79, 8.64, 5.91], [8.35, 5.36, 1.17], [9.05, 2.01, 4.08]], "O": [[9.04, 6.85, 8.15], [7.71, 7.09, 2.63], [0.59, 5.06, 3.46], [1.08, 6.93, 1.49], [9.04, 2.75, 1.42], [7.46, 3.94, 3.08], [1.18, 5.22, 6.4]], "Si": [[7.82, 3.79, 1.54], [2.54, 3.94, 0.98], [6.91, 6.25, 1.53], [0.03, 1.52, 2.48], [6.67, 3.74, 8.03], [0.68, 4.2, 7.59], [6.03, 3.8, 3.89], [1.58, 5.11, 4.78], [7.79, 6.17, 7.27], [0.48, 6.04, 0.27], [0.06, 6.44, 2.73]]}}, "density": {"method": "It's an input.", "g_per_cm3": 3.0}, "pressure": {"method": "The static pressure at that density, in r²SCAN+rVV10 by our DFT code.", "known_error": "It was within 1.5 GPa of VASP's in 19 films. It depends on the quench, and isn't a prediction of a deposited film's stress.", "caution": "Some of these results are doubtful; see the notes after them.", "gpa": 10.6, "notes_on_the_results": {"caution": ["At this density the quenched network is strongly compressed, so the values below aren't those of a film that is free of stress."]}}, "thermal_conductivity": {"method": "Calculated by the harmonic theory of Allen and Feldman, in r²SCAN+rVV10 without spin, by our plane-wave PAW DFT code. That relaxed the cell's atoms again at its volume, to 0.003 eV/Å, and found its force constants by perturbation theory, at 500 eV and the k-point (¼, ¼, ¼). They were interpolated to 4×4×4 wavevectors. The long-ranged forces of the Born charges are left out in this cell, where the filled and empty levels at that k-point, which may be a defect's, lie within 0.5 eV, and the levels there are smeared by 0.05 eV. A mode's diffusivity sums its couplings to the others by the heat flux, and we gave that sum's delta function a Gaussian's standard deviation of 2.6 meV, which is four spacings of the lower half of the modes. The modes have Bose–Einstein statistics, and the structure is frozen at every temperature. Anharmonicity, the long free paths of sound waves, any electrons' heat and a film's interfaces are left out.", "known_error": "It failed its check, and can read far too low. For 17 films of silicon nitride, silicon and carbon at room temperature, it gave a median 0.7 of the measured value, and 0.4 to 1.0 for eight in ten. It told them apart no better than one constant does. Hydrogenated silicon came out at a third of the measured value, and a bulk diamond-like carbon at under a tenth. Three carbon films read 0.8 to 1.5 at room temperature, and 0.4 to 0.9 at 100 K.", "cautions": ["Some of these results are doubtful; see the notes after them."], "at_300_k_w_per_m_k": 1.54, "along_x_y_and_z_at_300_k_w_per_m_k": [1.51, 1.13, 1.99], "by_temperature_w_per_m_k": {"100 K": 0.395, "150 K": 0.72, "200 K": 1.03, "250 K": 1.31, "300 K": 1.54, "400 K": 1.89, "500 K": 2.12, "600 K": 2.28}, "notes_on_the_results": {"cautions": ["In this cell, halving or doubling the Gaussian changes the value at 100 K by 22%."]}}, "notes_on_the_results": {"caution": ["Some or all of this glass's cells have partly unmixed, into domains about as wide as a cell. So the values can depend on the cell's size, and needn't be a uniform glass's."], "remarks": ["1 of the 6 melts ended with crystallites or stacked layers, and is left out."]}, "run_times": ["r²SCAN+rVV10 relaxation, perturbation theory and Allen–Feldman sums in our DFT code (97 atoms): 314 s on 16 vCPUs (AMD EPYC)."]}